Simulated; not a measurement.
{"fragment": "cyclo[CH(SiI)CHCHCHCH]", "formula": "SiC5H5I", "face": "C54-TiSi₂(131)", "about": "Part of a network of reactions for the thermal atomic layer deposition of TiSi2 on itself. The slab was cut from the crystal at rev-vdW-DF2's lattice (a = 4.805, b = 8.267, c = 8.541 Å), and is 7.5 Å thick, with its lowest 50% of atoms held and Si and Ti outermost. In rev-vdW-DF2 its surface energy is 10% above that of the lowest face that was tried, (111), at chemical potentials midway between those of the film's equilibria with its two neighbouring solids. In rev-vdW-DF2's tests of this slab with Cl, CO and an adatom, a finer k-mesh than the energies' moved an energy of adsorption by up to 0.01 eV (0.8%), a wider cell (where the site was the same) by 0.008 eV (0.5%), and more held layers by 0.01 eV (0.7%), where the percentages are of those energies' mean size. By rev-vdW-DF2's static energies this ending would take up more Si even at the film's Si-poor limit, so a lone fragment here binds to a face that would probably be partly covered. The film is taken to be this form of the crystal, though it may grow in another, or be amorphous.", "method": "Plane-wave PAW DFT. rev-vdW-DF2 made the structures and vibrations, from starts that learned potentials proposed, and r²SCAN+rVV10, optB88-vdW and RPBE are single points on those structures. optB88-vdW is close kin to rev-vdW-DF2, so their agreement shows little, and RPBE has no dispersion, so it binds large fragments too weakly. A star marks what is adsorbed. Each fragment is alone in its cell on a clean face, where a film that grows is crowded and rough. Energies are electronic, with no zero-point energy unless they say so. The slab is Ti24Si48, with its lowest 36 atoms held, in a cell of 1.11 nm² by 25 Å, with a dipole correction. Its k-mesh is 2×2 shifted for structures and 3×3 shifted for energies, which are extrapolated from a Gaussian smearing of 0.2 eV. Each energy had a search for lower electronic states. rev-vdW-DF2's also tested for a magnet, and the other methods have spin only where it found one. Free molecules and solids were relaxed in rev-vdW-DF2 too, in cells and meshes of their own, and each method has one cutoff for them and the slab. Atoms count as bonded within 1.22 times the sum of their covalent radii plus 0.1 Å, and hollows of different stacking aren't told apart. Wavenumbers are with the slab held still, so by the reduced mass the stretch of a bond to one of its atoms is too low, by up to about half where that atom is much the lighter.", "search": "The learned potential PET-MAD relaxed 112 starts, which were made by docking it at random sites. It then tried 96 changes to the lowest. Another learned potential relaxed 144 more starts. DFT relaxed 3 of the proposed structures.", "known_errors": ["Against 9 binding energies of H, O and small molecules on Ru, Rh and Ir, derived from measurements, the mean absolute error was 0.33 eV (29% of the mean size) in rev-vdW-DF2, 0.49 (43%) in r²SCAN+rVV10, 0.33 (29%) in optB88-vdW and 0.29 (25%) in RPBE. In rev-vdW-DF2, all of them were too strong. RPBE's error is mostly that of NH₃ and two alkanes, which it binds too weakly or not at all. In rev-vdW-DF2, 7 differences between them of over 0.2 eV (0.61 on average) were 25% off, and 100% had the right sign. So rev-vdW-DF2 missed our pass mark (0.2 eV and 25%, with differences under 50% off and 85% right in sign). Trends between faces are barely tested. No measured case had a halogen, a precursor or a large ligand, or was on Mo or a compound.", "A random 75 early fragments were searched again, about three times as hard and from another seed. In rev-vdW-DF2 that found a state over 0.1 eV lower (3% of a mean formation energy) in 6 of them, by at most 0.8 eV. The larger ones among them had had about 50 to 65 starts on PET-MAD, where later ones have 112."], "first_starts_that_became_something_else_on_PET-MAD": {"cyclo[CH(Si)CHCHCHCH]* + I*": 39, "[I][Si]1[CH]2[CH][CH][CH][CH]21*": 18, "(Cp)* + I* + Si*": 9, "[CH]1[CH][CH]2[Si][CH]2[CH]1* + I*": 3, "others": 4}, "formation_energy_eV": {"reaction": "HI(g) + SiH4(g) + 5 CH4(g) → cyclo[CH(SiI)CHCHCHCH]* + 10 H2(g)", "rev-vdW-DF2": 2.77, "r²SCAN+rVV10": 3.52, "optB88-vdW": 2.89, "RPBE": 5.28, "range": "2.51 eV, 69% of their mean size (0.75 eV without RPBE)", "signs": "agree"}, "in_rev-vdW-DF2": {"bonded": "I to 1 Ti; Si to 2 Si and 2 Ti; C to 1 Ti (×2); C to 2 Ti; C to 1 Si", "bonds_to_the_slab_Å": {"I1–Ti(s)": [2.83], "Si2–Si(s)": [2.42, 2.61], "Si2–Ti(s)": [2.5, 2.65], "C5–Ti(s)": [2.65], "C7–Ti(s)": [2.28], "C9–Ti(s)": [2.41, 2.46], "C11–Si(s)": [1.99]}, "own_bonds_Å": {"I1–Si2": 2.76, "Si2–C3": 1.94, "C3–C5": 1.5, "C5–C7": 1.38, "C7–C9": 1.45, "C3–C11": 1.57, "C9–C11": 1.53}, "bader_charge_e": -1.47, "bader_charges_e": {"I1": -0.47, "Si2": 0.56, "C3": -0.58, "C5": -0.12, "C7": -0.17, "C9": -0.35, "C11": -0.56}, "work_function_eV": {"clean": 4.38, "with_it": 4.19}, "d_band_centre_of_the_bonded_atoms_when_clean_eV": 1.09, "largest_move_of_a_slab_atom_Å": 0.17, "poses_and_their_eV_above_it_on_the_structures_mesh": [["I to 1 Ti; Si to 2 Si and 2 Ti; C to 1 Ti (×2); C to 2 Ti; C to 1 Si", 0.0], ["I to 1 Ti; Si to 3 Si and 2 Ti; C to 1 Si (×2)", 0.18], ["I to 1 Ti; Si to 2 Si and 2 Ti; C to 1 Ti (×3); C to 1 Si", 0.28]], "structure_Å": "I1 0.00 0.00 2.82; Si2 -0.27 -2.32 1.36; C3 -1.48 -3.35 2.46; H4 -1.05 -3.40 3.48; C5 -2.91 -2.88 2.49; H6 -3.21 -1.91 2.89; C7 -3.76 -3.93 2.21; H8 -4.85 -3.88 2.30; C9 -3.05 -5.06 1.64; H10 -3.44 -6.07 1.83; C11 -1.56 -4.77 1.78; H12 -0.98 -5.54 2.31; Ti(s) 0.03 -0.07 0.00; Si(s) -1.58 -1.98 -0.64; Ti(s) 1.08 -3.03 -0.63; Si(s) -0.90 -4.42 -0.06; Ti(s) -3.63 -3.40 -0.01; Ti(s) -2.72 -6.21 -0.51"}, "run_times": ["a search for a fragment's poses with the learned potential PET-MAD (84 atoms): 773 s on 16 vCPUs (AMD EPYC).", "relaxations with a learned potential, and not DFT (84 atoms): 35 s on one shared H100.", "rev-vdW-DF2 relaxation of a slab, 4 runs (72 to 84 atoms): 31 to 242 s each on 16 vCPUs (AMD EPYC, Intel Xeon).", "rev-vdW-DF2 single point on a slab, with a search for lower electronic states, 3 runs (72 to 84 atoms): 14 to 421 s each on 16 vCPUs (AMD EPYC, Intel Xeon).", "r²SCAN+rVV10 single point on a slab, with a search for lower electronic states, 2 runs (72 to 84 atoms): 104 to 123 s each on 16 vCPUs (AMD EPYC).", "optB88-vdW single point on a slab, with a search for lower electronic states, 2 runs (72 to 84 atoms): 31 to 34 s each on 16 vCPUs (AMD EPYC).", "RPBE single point on a slab, with a search for lower electronic states, 2 runs (72 to 84 atoms): 40 to 43 s each on 16 vCPUs (Intel Xeon).", "rev-vdW-DF2 force constants of an adsorbate by finite differences in the DFT code, 2 runs (84 atoms): 618 to 1,149 s each on 16 vCPUs (Intel Xeon)."]}